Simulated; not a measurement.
{"formula": "HoSeF", "space_group": "Pnma", "property": "Bader charges", "method": {"name": "r²SCAN, with Bader's analysis of the density", "program": "our DFT code", "known_error": "In our tests on ten compounds of lanthanides with 4f in the core, our DFT code's charge on the lanthanide was 0.03 to 0.08 e higher than VASP's, and no other element's differed by more."}, "notes": ["Sites are numbered by element in the order of the structure's list, and are given only where an element's atoms differ by 0.05 e or more.", "A Bader charge is not an oxidation state: in a salt it's usually smaller, and in an alloy it also counts how the atoms share the space.", "Our own script averages the atoms' charges, and gives any maximum of the density on a bond between two like atoms of a non-metal or metalloid to those atoms.", "The remaining notes are on the crystal's structure and ground state.", "Ho is calculated as trivalent, with its 4f electrons held in the core, so their moment and levels are left out. Its PAW file is pslibrary's, regenerated with an added f projector that was set by agreement with VASP.", "The gap in r²SCAN is usually too narrow, but the 4f levels that are left out, above all Pr's and Tb's, can really lie inside a wide gap, and make the real one narrower still."], "caution": "The crystal's structure or ground state is in some doubt; see the notes after the results.", "values": {"mean_charges_e": {"Ho": 2.1, "Se": -1.28, "F": -0.82}, "charges_of_unlike_sites_e": {"Ho1": 2.27, "Ho2": 1.91, "Ho3": 2.12}, "mean_basin_volumes_Å3": {"Ho": 14.7, "Se": 34.9, "F": 13.0}}, "structure": {"cell": {"a": 9.931, "b": 4.043, "c": 18.713}, "sites": [["Ho", "4c", 0.0752, 0.25, 0.0808], ["Ho", "4c", 0.0913, 0.25, 0.4163], ["Ho", "4c", 0.2581, 0.25, 0.7382], ["Se", "4c", 0.3344, 0.25, 0.0143], ["Se", "4c", 0.3351, 0.25, 0.3396], ["Se", "4c", 0.4965, 0.25, 0.8213], ["F", "4c", 0.1864, 0.25, 0.195], ["F", "4c", 0.3514, 0.25, 0.6287], ["F", "4c", 0.507, 0.25, 0.5338]], "relaxed_in": "r²SCAN", "starting_structure": "a calculated one from the Materials Project"}, "ground_state": {"method": "r²SCAN", "program": "our DFT code", "energy_above_hull_meV_per_atom": 20, "magnetic_order_without_4f_moments": "none"}, "notes_on_the_results": {"notes": ["The remaining notes are on the crystal's structure and ground state.", "The crystal lies 20 meV per atom above another structure of this formula, one from the Materials Project in space group Pnma too but with its atoms arranged differently."]}, "run_times": {"this_property": ["Our DFT code, r²SCAN single point with Bader charges (36 atoms, 60 k-points): 44 s on 16 vCPUs (Intel Xeon)."]}}